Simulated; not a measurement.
{"formula": "Bi2FeO(SeO3)2Cl3", "space_group": "P2_1/m", "property": "effective masses", "method": {"name": "r²SCAN+U+rVV10 without spin–orbit coupling or phonons, as the bare bands' conductivity masses, averaged over each edge's carriers at 300 K", "program": "The DFT code and BoltzTraP2 26.3.1"}, "notes": ["The layers lie in the ab plane.", "A carrier's mass is the harmonic mean over directions.", "The distance to the next band is the least at one k-point, among the states within 0.1 eV of the edge.", "Spin–orbit coupling on its heavy atoms can change the masses markedly.", "The moments are held in their order, which a real crystal may have lost at 300 K. Another order, even of nearly the same energy, can halve or double a heavy mass.", "Values are capped at 50 mₑ. A heavier mass is only rough, and the interpolation's noise can make it far too light.", "These masses can depend strongly on the U, and with the same U two codes differed by a quarter in one of our tests. Real carriers in such a crystal may hop as small polarons, which are left out.", "Coordinates of k are in the reciprocal axes of the conventional cell.", "The remaining notes are on the crystal's structure and ground state.", "In our tests on oxides, the gap in r²SCAN with a U missed measured ones by 0.5 eV on average, and was about as often too wide as too narrow.", "r²SCAN+U+rVV10 can choose the wrong magnetic order, or give one to a crystal that really has none."], "caution": "Some of these results are doubtful; see the notes after them.", "structure": {"cell": {"a": 8.518, "b": 7.123, "c": 8.599, "beta": 107.11}, "sites": [["Bi", "2e", 0.2176, 0.25, 0.7717], ["Bi", "2e", 0.3083, 0.25, 0.2605], ["Fe", "2a", 0, 0, 0], ["Se", "2e", 0.7584, 0.25, 0.6781], ["Se", "2e", 0.8935, 0.25, 0.2889], ["Cl", "2e", 0.48, 0.25, 0.0275], ["Cl", "4f", 0.3824, 0.0142, 0.6182], ["O", "2e", 0.099, 0.25, 0.3759], ["O", "2e", 0.1059, 0.25, 0.0187], ["O", "2e", 0.934, 0.25, 0.6288], ["O", "4f", 0.1294, 0.5616, 0.8436], ["O", "4f", 0.2068, 0.562, 0.185]], "relaxed_in": "r²SCAN+U+rVV10 (U = 2.5 eV on Fe)", "starting_structure": "a measured one from the Crystallography Open Database"}, "values": {"electron_mass_mₑ": "over 50", "electron_masses_by_direction_mₑ": {"along b": 29, "at 3° from the normal to the bc plane": "over 50", "at 3° from c": "over 50"}, "electron_mass_within_layers_mₑ": 41, "electron_density_of_states_mass_mₑ": 18, "effective_density_of_conduction_states_at_300_K_per_cm3": 2e+21, "conduction_bottom_at": "zone-boundary point k = (0, 0.5, 0.5)", "distance_to_the_next_conduction_band_of_its_spin_eV": 0.04, "hole_mass_mₑ": 2.2, "hole_masses_by_direction_mₑ": {"at 5° from c": 1.6, "along b": 2.0, "at 5° from the normal to the bc plane": 4.6}, "hole_mass_within_layers_mₑ": 2.6, "hole_density_of_states_mass_mₑ": 3.9, "effective_density_of_valence_states_at_300_K_per_cm3": 1.9e+20, "valence_top_at": "zone-boundary point k = (0.5, 0.5, −0.5)", "distance_to_the_next_valence_band_of_its_spin_eV": 0.02}, "ground_state": {"method": "r²SCAN+U+rVV10", "program": "dft", "energy_above_hull_meV_per_atom": 0, "magnetic_order": "antiferromagnetic"}, "notes_on_the_results": {"notes": ["Electrons, whose edge lies at the zone-boundary point k = (0, 0.5, 0.5): 28.8 mₑ along b, 64 at 3° from the normal to the bc plane and 130 at 3° from c, with a harmonic mean of 52. Within the layers the mass runs from 28.8 mₑ along b to 69 along a, with a harmonic mean of 40.6, or 36.5 with the heavier counted as 50. Their density-of-states mass, with all bands and valleys, is 18.3 mₑ. At the edge's own wavevector, the next band of its spin lies 0.08 eV higher. Among the states within 0.1 eV of the edge, that vertical distance falls to about 0.04 eV.", "HSE06 puts the conduction bottom at zone-boundary point k = (0.5, 0.5, 0), so the electrons' masses may differ from these.", "HSE06 puts the valence top near k = (0.33, 0.33, −0.33), so the holes' masses may differ from these."], "on_the_method": {"known_error": "We have no test on magnets or on bands as narrow as its electrons', whose masses depend strongly on the functional and the U, and whose real carriers often hop as small polarons."}}, "run_times": {"this_property": ["r²SCAN+U+rVV10 single point with band energies, 6 runs (30 atoms, 90 k-points, spin-polarised): from 68 s (bands at 70 k-points) to 4.0 min (bands at 320 k-points) on 16 vCPUs (AMD EPYC), summing to 15 min.", "BoltzTraP2, band interpolation and Boltzmann transport (30 atoms, 14 bands, 647 irreducible k-points): 26 s on 4 vCPUs (AMD EPYC).", "Together these used 3.9 vCPU-hours."]}}